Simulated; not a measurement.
{"formula": "Sr2TiO4", "space_group": "I4/mmm", "property": "a U for most anions' p and metals' d shells, and the gap", "method": {"name": "ACBN0, starting from the crystal as relaxed in r²SCAN", "program": "Octopus 16.4; Quantum ESPRESSO 7.5", "run_in": "PBEsol+U by ACBN0", "as_run": ["Octopus calculated a U, less its J, for each shell below, from its own orbitals and occupations by ACBN0, self-consistently in PBEsol, without spin or spin–orbit coupling and with no atom moved."], "by_quantity": ["band gap: PBEsol with ACBN0's U's"], "in_general": "ACBN0 gives most anions' p shells and most metals' filled or filling d shells a U, from their Hartree–Fock energy, self-consistently in PBEsol without spin–orbit coupling. Its orbitals aren't orthogonalised, which can change gaps by 1 eV. A magnet starts from its ground state's order, and its orbitals' states aren't searched. On 67 crystals, four magnetic, our tests missed measured gaps by 0.5 eV on average, and by up to 2.4. Octopus calculates the U's and the bands, and Quantum ESPRESSO checks the gap with the same U's. Our own scripts read the gaps from them."}, "notes": ["Octopus calculated a U, less its J, for each shell below, from its own orbitals and occupations by ACBN0, self-consistently in PBEsol, without spin or spin–orbit coupling and with no atom moved.", "The band edges were sought on the k-mesh, and at the ground state's own edges and nearest valleys."], "values": {"band_gap_by_ACBN0_in_eV": 3.22, "mean_U_of_the_most_electronegative_anion's_p_shell_by_ACBN0_in_eV": 8.1}, "structure": {"cell": {"a": 3.889, "c": 12.586}, "sites": [["Sr", "4e", 0, 0, 0.3547], ["Ti", "2a", 0, 0, 0], ["O", "4c", 0, 0.5, 0], ["O", "4e", 0, 0, 0.1578]], "relaxed_in": "r²SCAN", "starting_structure": "a measured one from the Crystallography Open Database"}, "notes_on_the_results": {"notes": ["Hubbard U: Ti 3d 0.45, O1 2p 8.09 and O2 2p 8.03 eV. No other shell gets one. A state counts towards a U by its share on that shell, so the U is smaller, often by half, where the shell's band mixes with another.", "Band gap: those U's give 3.22 eV (Quantum ESPRESSO, which checks it, gives 3.25 eV). It is indirect, and the least direct one is 3.30 eV. In plain PBEsol, on the same structure, the gap is 2.00 eV."]}, "run_times": {"this_calculation": ["Octopus, PBEsol ACBN0 self-consistent DFT+U ground state with a second run without U (7 atoms, 32 k-points, 32×40×24 real-space grid): 3.8 min on 16 vCPUs (AMD EPYC)."]}}